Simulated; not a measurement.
{"formula": "CuRh2S4", "space_group": "Fd-3m", "property": "sound speeds, the Debye temperature, and rough estimates of the thermal conductivity", "method": {"name": "Christoffel's equation for sound, starting from the crystal as relaxed in OFR2", "program": "VASP 6.6.1", "run_in": "OFR2", "by_quantity": ["Debye temperature, longitudinal speed of sound, transverse speed of sound: OFR2, from the elastic constants"], "in_general": "The elastic constants, from strained cells in the ground state's own method, give the speeds and the Debye temperature. Cahill's model gives the conductivity of a glass, and Slack's formula a rough one for the crystal, with no scattering calculated and the anharmonicity guessed from Poisson's ratio. In our test on 51 measured crystals, with r²SCAN's elastic constants, Slack's was typically off by a factor of 2.6, either way. The ground state's own program gives the stresses. Our own scripts fit the elastic constants to them, and apply the published formulas."}, "values": {"longitudinal_sound_speed_of_a_polycrystal_in_km/s": 5.48, "shear_sound_speed_of_a_polycrystal_in_km/s": 2.51, "Debye_mean_of_the_sound_speeds_in_km/s": 2.83, "highest_sound_speed_in_any_direction_in_km/s": 5.63, "lowest_sound_speed_in_any_direction_in_km/s": 2.36, "acoustic_impedance_of_a_polycrystal_in_MRayl": 31.1, "Debye_temperature_from_the_elastic_constants_in_K": 330, "least_lattice_thermal_conductivity_at_300_K_by_Cahill's_model_in_W/(m_K)": 0.8, "lattice_thermal_conductivity_at_300_K_by_Slack's_formula_in_W/(m_K)": null}, "structure": {"origin_choice": 2, "cell": {"a": 9.767}, "sites": [["Cu", "8a", 0.125, 0.125, 0.125], ["Rh", "16d", 0.5, 0.5, 0.5], ["S", "32e", 0.2588, 0.2588, 0.2588]], "relaxed_in": "OFR2", "starting_structure": "a measured one from the Crystallography Open Database"}, "notes_on_the_results": {"notes": ["Sound, from the elastic constants by VASP's OFR2: in a polycrystal 5.48 km/s lengthwise and 2.51 in shear, from a bulk modulus of 123 GPa, a shear modulus of 35.8 GPa and a density of 5.67 g/cm³. Its acoustic impedance is 31.1 MRayl.", "The three waves' speeds in km/s are 5.63, 2.36 and 2.36 along a. Over all directions they range from 2.36 to 5.63.", "Debye temperature: 330 K, from a mean speed of 2.83 km/s, which is over the single crystal's directions and weights the slowest waves most.", "Cahill's model gives 0.80 W/(m K) at 300 K for the conductivity that its lattice would have as a glass, which is roughly the least that it could have.", "In OFR2 it is a metal, whose electrons carry and scatter heat, so Slack's estimate is left out."]}, "run_times": {"this_calculation": ["The learned potential PET-OMat, finite-difference Hessian to precondition DFT's relaxation, 2 runs (14 atoms): 10 s each on 4 vCPUs (AMD EPYC).", "VASP, OFR2 relaxation in a fixed cell for the elastic constants, 2 runs (14 atoms, 9×9×9 k-mesh, 3 steps): 10 to 11 min each on 32 vCPUs (AMD EPYC).", "Together these used 11 vCPU-hours."]}}